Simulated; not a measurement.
{"material": "amorphous Ta₀.₆B₀.₄O₂.₁ on GaN", "family": "amorphous insulators on GaN and silicon carbide", "design": {"channel": "GaN", "host": "Ta", "guest": "B", "share": 0.4, "nitrogen": 0}, "what": "one periodic stack of amorphous Ta₀.₆B₀.₄O₂.₁ and GaN(0001), with two interfaces", "formula": "Ga120Ta22B14H18N120O85", "method": "Quenched from the melt with the learned potential PET-MAD, and partly relaxed in r²SCAN with the channel's inner planes held. The barriers use this stack's line-up, HSE06 edges for the channel, and dielectric-dependent PBE0 edges for the vibrating glass. The channel is two mirrored halves, whose backs are capped with hydrogen and face each other across a gap.", "check_against_measurements": {"summary": "Barriers for holes were compared with 18 photoemission values from three groups, mostly of simple oxides on GaN. A change of insulator within one group's values was 0.63 eV off, against 1.03 eV for predicting no change, but among the metal oxides alone it was hardly better than predicting no change. Barriers for electrons failed the same check (1.6 eV off, no better than no change), and oxynitrides, the interface's own dipole and the other properties are unchecked.", "properties": {"barrier for holes": {"bar": "missed, with an error in a change of 0.63 eV, where 0.5 was allowed and predicting no change gives 1.03", "least_change_taken_as_resolved": "0.65 eV"}}, "failed": {"barrier for electrons": "an error in a change of 1.63 eV, against a bar of 0.50 and 1.60 for predicting no change"}}, "known_limit": "Against 12 measured cases on GaN and SiC, ten of this method's conduction edges were within about 0.8 eV, as often high as low. MgO's was about 3 eV too low, and that of an oxide of Al and Ti 1.5 eV too high. So a change in the barrier for electrons between insulators was no better than predicting none.", "caveats": ["By our own rule, a cell is partly crystallised if its cations' strongest Bragg peak is over half a perfect crystal's. Glassy ones have 0.15 to 0.4 of it, and some lie between.", "The hybrid's gaps of these glasses can miss those of real films by about 2 eV either way. Silica's is 9.9 eV against a measured 8.9 (Afanas'ev and Stesmans, 2000), and MgO's barriers on GaN are 2.3 eV for holes and 0.1 for electrons, against a measured 1.2 and 2.8 (Supardan and colleagues, 2019)."], "against_photoemission": "This very pair wasn't compared. In the check's Ta₂O₅ on GaN, the insulator's conduction edge over the channel's valence edge is 0.78 eV above one group's measured value, and the barrier for holes is 0.44 eV above one group's measured value. This design may miss by another amount.", "quench_ps": 13.8, "partly_crystallised": false, "strongest_bragg_peak_of_the_cations": 0.235, "barriers_ev": {"electrons": 1.837, "holes": 1.456}, "r2scan_gap_at_one_k_point_ev": 2.262, "largest_force_left_ev_angstrom": 0.075, "structure_from_learned_potential": {"lattice_angstrom": [[9.567, 5.524, 0.0], [-9.567, 5.524, 0.0], [0.0, 0.0, 47.31]], "sites_fractional": [["Ga", 0.9966, 0.4988, 0.5933], ["Ga", 0.1659, 0.833, 0.5933], ["Ga", 0.9996, 0.9995, 0.5912], ["Ga", 0.1665, 0.332, 0.5939], ["Ga", 0.3322, 0.6708, 0.5928], ["Ga", 0.3305, 0.1649, 0.5931], ["Ga", 0.5021, 0.4983, 0.5944], ["Ga", 0.6693, 0.835, 0.5928], ["Ga", 0.4986, 0.0007, 0.5937], ["Ga", 0.6634, 0.3296, 0.5918], ["Ga", 0.8323, 0.6674, 0.5921], ["Ga", 0.8339, 0.1635, 0.5922], ["N", 0.1624, 0.665, 0.5796], ["N", 0.3319, 0.9988, 0.5792], ["N", 0.1659, 0.166, 0.5791], ["N", 0.3352, 0.5025, 0.5813], ["N", 0.502, 0.8355, 0.58], ["N", 0.4969, 0.3305, 0.5796], ["N", 0.6651, 0.6663, 0.5796], ["N", 0.8343, 0.9983, 0.5773], ["N", 0.6666, 0.1637, 0.5793], ["N", 0.8299, 0.4989, 0.5793], ["N", 0.0007, 0.8337, 0.5789], ["N", 0.0008, 0.334, 0.5801], ["Ga", 0.1658, 0.6666, 0.5384], ["Ga", 0.3331, 0.9999, 0.5383], ["Ga", 0.1666, 0.1665, 0.5381], ["Ga", 0.3339, 0.5004, 0.5391], ["Ga", 0.5009, 0.8342, 0.5385], ["Ga", 0.4993, 0.3329, 0.5383], ["Ga", 0.6664, 0.6668, 0.5384], ["Ga", 0.8334, 0.9996, 0.5373], ["Ga", 0.6665, 0.1656, 0.5382], ["Ga", 0.8332, 0.5, 0.5382], ["Ga", 0.0005, 0.8337, 0.538], ["Ga", 0.0003, 0.3333, 0.5386], ["N", 0.0, 0.5, 0.5246], ["N", 0.1667, 0.8333, 0.5246], ["N", 0.0, 0.0, 0.5246], ["N", 0.1667, 0.3333, 0.5246], ["N", 0.3333, 0.6667, 0.5246], ["N", 0.3333, 0.1667, 0.5246], ["N", 0.5, 0.5, 0.5246], ["N", 0.6667, 0.8333, 0.5246], ["N", 0.5, 0.0, 0.5246], ["N", 0.6667, 0.3333, 0.5246], ["N", 0.8333, 0.6667, 0.5246], ["N", 0.8333, 0.1667, 0.5246], ["Ga", 0.0, 0.5, 0.4833], ["Ga", 0.1667, 0.8333, 0.4833], ["Ga", 0.0, 0.0, 0.4833], ["Ga", 0.1667, 0.3333, 0.4833], ["Ga", 0.3333, 0.6667, 0.4833], ["Ga", 0.3333, 0.1667, 0.4833], ["Ga", 0.5, 0.5, 0.4833], ["Ga", 0.6667, 0.8333, 0.4833], ["Ga", 0.5, 0.0, 0.4833], ["Ga", 0.6667, 0.3333, 0.4833], ["Ga", 0.8333, 0.6667, 0.4833], ["Ga", 0.8333, 0.1667, 0.4833], ["N", 0.1667, 0.6667, 0.4697], ["N", 0.3333, 1.0, 0.4697], ["N", 0.1667, 0.1667, 0.4697], ["N", 0.3333, 0.5, 0.4697], ["N", 0.5, 0.8333, 0.4697], ["N", 0.5, 0.3333, 0.4697], ["N", 0.6667, 0.6667, 0.4697], ["N", 0.8333, 1.0, 0.4697], ["N", 0.6667, 0.1667, 0.4697], ["N", 0.8333, 0.5, 0.4697], ["N", 0.0, 0.8333, 0.4697], ["N", 1.0, 0.3333, 0.4697], ["Ga", 0.1667, 0.6667, 0.4284], ["Ga", 0.3333, 1.0, 0.4284], ["Ga", 0.1667, 0.1667, 0.4284], ["Ga", 0.3333, 0.5, 0.4284], ["Ga", 0.5, 0.8333, 0.4284], ["Ga", 0.5, 0.3333, 0.4284], ["Ga", 0.6667, 0.6667, 0.4284], ["Ga", 0.8333, 1.0, 0.4284], ["Ga", 0.6667, 0.1667, 0.4284], ["Ga", 0.8333, 0.5, 0.4284], ["Ga", 0.0, 0.8333, 0.4284], ["Ga", 1.0, 0.3333, 0.4284], ["N", 0.0, 0.5, 0.4148], ["N", 0.1667, 0.8333, 0.4148], ["N", 0.0, 0.0, 0.4148], ["N", 0.1667, 0.3333, 0.4148], ["N", 0.3333, 0.6667, 0.4148], ["N", 0.3333, 0.1667, 0.4148], ["N", 0.5, 0.5, 0.4148], ["N", 0.6667, 0.8333, 0.4148], ["N", 0.5, 0.0, 0.4148], ["N", 0.6667, 0.3333, 0.4148], ["N", 0.8333, 0.6667, 0.4148], ["N", 0.8333, 0.1667, 0.4148], ["Ga", 0.0, 0.5, 0.3735], ["Ga", 0.1667, 0.8333, 0.3735], ["Ga", 0.0, 0.0, 0.3735], ["Ga", 0.1667, 0.3333, 0.3735], ["Ga", 0.3333, 0.6667, 0.3735], ["Ga", 0.3333, 0.1667, 0.3735], ["Ga", 0.5, 0.5, 0.3735], ["Ga", 0.6667, 0.8333, 0.3735], ["Ga", 0.5, 0.0, 0.3735], ["Ga", 0.6667, 0.3333, 0.3735], ["Ga", 0.8333, 0.6667, 0.3735], ["Ga", 0.8333, 0.1667, 0.3735], ["N", 0.1667, 0.6667, 0.3599], ["N", 0.3333, 1.0, 0.3599], ["N", 0.1667, 0.1667, 0.3599], ["N", 0.3333, 0.5, 0.3599], ["N", 0.5, 0.8333, 0.3599], ["N", 0.5, 0.3333, 0.3599], ["N", 0.6667, 0.6667, 0.3599], ["N", 0.8333, 1.0, 0.3599], ["N", 0.6667, 0.1667, 0.3599], ["N", 0.8333, 0.5, 0.3599], ["N", 0.0, 0.8333, 0.3599], ["N", 1.0, 0.3333, 0.3599], ["H", 0.3333, 1.0, 0.3384], ["H", 0.1667, 0.1667, 0.3384], ["H", 0.3333, 0.5, 0.3384], ["H", 0.5, 0.8333, 0.3384], ["H", 0.6667, 0.6667, 0.3384], ["H", 0.6667, 0.1667, 0.3384], ["H", 0.8333, 0.5, 0.3384], ["H", 0.0, 0.8333, 0.3384], ["H", 1.0, 0.3333, 0.3384], ["Ga", 0.9948, 0.5027, 0.9988], ["Ga", 0.164, 0.8348, 0.0032], ["Ga", 0.9978, 0.0012, 0.9995], ["Ga", 0.1627, 0.3357, 0.9964], ["Ga", 0.3307, 0.6698, 0.0007], ["Ga", 0.3359, 0.167, 0.9996], ["Ga", 0.4971, 0.4991, 0.0027], ["Ga", 0.6659, 0.833, 0.0009], ["Ga", 0.4958, 1.0, 0.0021], ["Ga", 0.6649, 0.3339, 0.0011], ["Ga", 0.8298, 0.6668, 0.0021], ["Ga", 0.8278, 0.1671, 0.9993], ["N", 0.1621, 0.6654, 0.0141], ["N", 0.3296, 0.0003, 0.0152], ["N", 0.1669, 0.1703, 0.0109], ["N", 0.3274, 0.4999, 0.0126], ["N", 0.5001, 0.8345, 0.0138], ["N", 0.4975, 0.3327, 0.0145], ["N", 0.6632, 0.6657, 0.0148], ["N", 0.8324, 0.0031, 0.0133], ["N", 0.6625, 0.1662, 0.0141], ["N", 0.8311, 0.5008, 0.0144], ["N", 0.9973, 0.8365, 0.0146], ["N", 0.9974, 0.3357, 0.0116], ["Ga", 0.1657, 0.6657, 0.0551], ["Ga", 0.3331, 0.0006, 0.0557], ["Ga", 0.167, 0.1677, 0.0537], ["Ga", 0.3315, 0.4994, 0.0544], ["Ga", 0.5003, 0.8334, 0.0551], ["Ga", 0.4998, 0.3327, 0.0553], ["Ga", 0.6665, 0.6666, 0.0556], ["Ga", 0.8336, 0.0008, 0.0546], ["Ga", 0.6667, 0.1668, 0.0551], ["Ga", 0.8336, 0.5, 0.0551], ["Ga", 0.9996, 0.8342, 0.0554], ["Ga", 0.0001, 0.3339, 0.0537], ["N", 0.0, 0.5, 0.0684], ["N", 0.1667, 0.8333, 0.0684], ["N", 0.0, 0.0, 0.0684], ["N", 0.1667, 0.3333, 0.0684], ["N", 0.3333, 0.6667, 0.0684], ["N", 0.3333, 0.1667, 0.0684], ["N", 0.5, 0.5, 0.0684], ["N", 0.6667, 0.8333, 0.0684], ["N", 0.5, 0.0, 0.0684], ["N", 0.6667, 0.3333, 0.0684], ["N", 0.8333, 0.6667, 0.0684], ["N", 0.8333, 0.1667, 0.0684], ["Ga", 0.0, 0.5, 0.1098], ["Ga", 0.1667, 0.8333, 0.1098], ["Ga", 0.0, 0.0, 0.1098], ["Ga", 0.1667, 0.3333, 0.1098], ["Ga", 0.3333, 0.6667, 0.1098], ["Ga", 0.3333, 0.1667, 0.1098], ["Ga", 0.5, 0.5, 0.1098], ["Ga", 0.6667, 0.8333, 0.1098], ["Ga", 0.5, 0.0, 0.1098], ["Ga", 0.6667, 0.3333, 0.1098], ["Ga", 0.8333, 0.6667, 0.1098], ["Ga", 0.8333, 0.1667, 0.1098], ["N", 0.1667, 0.6667, 0.1233], ["N", 0.3333, 1.0, 0.1233], ["N", 0.1667, 0.1667, 0.1233], ["N", 0.3333, 0.5, 0.1233], ["N", 0.5, 0.8333, 0.1233], ["N", 0.5, 0.3333, 0.1233], ["N", 0.6667, 0.6667, 0.1233], ["N", 0.8333, 1.0, 0.1233], ["N", 0.6667, 0.1667, 0.1233], ["N", 0.8333, 0.5, 0.1233], ["N", 0.0, 0.8333, 0.1233], ["N", 1.0, 0.3333, 0.1233], ["Ga", 0.1667, 0.6667, 0.1647], ["Ga", 0.3333, 1.0, 0.1647], ["Ga", 0.1667, 0.1667, 0.1647], ["Ga", 0.3333, 0.5, 0.1647], ["Ga", 0.5, 0.8333, 0.1647], ["Ga", 0.5, 0.3333, 0.1647], ["Ga", 0.6667, 0.6667, 0.1647], ["Ga", 0.8333, 1.0, 0.1647], ["Ga", 0.6667, 0.1667, 0.1647], ["Ga", 0.8333, 0.5, 0.1647], ["Ga", 0.0, 0.8333, 0.1647], ["Ga", 1.0, 0.3333, 0.1647], ["N", 0.0, 0.5, 0.1782], ["N", 0.1667, 0.8333, 0.1782], ["N", 0.0, 0.0, 0.1782], ["N", 0.1667, 0.3333, 0.1782], ["N", 0.3333, 0.6667, 0.1782], ["N", 0.3333, 0.1667, 0.1782], ["N", 0.5, 0.5, 0.1782], ["N", 0.6667, 0.8333, 0.1782], ["N", 0.5, 0.0, 0.1782], ["N", 0.6667, 0.3333, 0.1782], ["N", 0.8333, 0.6667, 0.1782], ["N", 0.8333, 0.1667, 0.1782], ["Ga", 0.0, 0.5, 0.2196], ["Ga", 0.1667, 0.8333, 0.2196], ["Ga", 0.0, 0.0, 0.2196], ["Ga", 0.1667, 0.3333, 0.2196], ["Ga", 0.3333, 0.6667, 0.2196], ["Ga", 0.3333, 0.1667, 0.2196], ["Ga", 0.5, 0.5, 0.2196], ["Ga", 0.6667, 0.8333, 0.2196], ["Ga", 0.5, 0.0, 0.2196], ["Ga", 0.6667, 0.3333, 0.2196], ["Ga", 0.8333, 0.6667, 0.2196], ["Ga", 0.8333, 0.1667, 0.2196], ["N", 0.1667, 0.6667, 0.2331], ["N", 0.3333, 1.0, 0.2331], ["N", 0.1667, 0.1667, 0.2331], ["N", 0.3333, 0.5, 0.2331], ["N", 0.5, 0.8333, 0.2331], ["N", 0.5, 0.3333, 0.2331], ["N", 0.6667, 0.6667, 0.2331], ["N", 0.8333, 1.0, 0.2331], ["N", 0.6667, 0.1667, 0.2331], ["N", 0.8333, 0.5, 0.2331], ["N", 0.0, 0.8333, 0.2331], ["N", 1.0, 0.3333, 0.2331], ["H", 0.3333, 1.0, 0.2547], ["H", 0.1667, 0.1667, 0.2547], ["H", 0.3333, 0.5, 0.2547], ["H", 0.5, 0.8333, 0.2547], ["H", 0.6667, 0.6667, 0.2547], ["H", 0.6667, 0.1667, 0.2547], ["H", 0.8333, 0.5, 0.2547], ["H", 0.0, 0.8333, 0.2547], ["H", 1.0, 0.3333, 0.2547], ["B", 0.5432, 0.6554, 0.8516], ["Ta", 0.3925, 0.2206, 0.719], ["O", 0.2201, 0.0221, 0.7263], ["O", 0.9311, 0.9219, 0.8567], ["O", 0.3253, 0.7224, 0.6297], ["O", 0.8493, 0.6924, 0.9634], ["O", 0.9757, 0.9849, 0.9599], ["O", 0.4909, 0.1817, 0.7476], ["O", 0.3284, 0.3892, 0.9118], ["O", 0.8023, 0.5407, 0.8454], ["O", 0.6084, 0.3852, 0.9178], ["Ta", 0.5044, 0.4728, 0.9266], ["O", 0.6812, 0.9643, 0.7576], ["Ta", 0.2726, 0.7959, 0.7928], ["O", 0.8594, 0.8163, 0.6831], ["O", 0.3659, 0.1574, 0.9614], ["Ta", 0.914, 0.0513, 0.8779], ["O", 0.869, 0.6907, 0.6302], ["O", 0.7524, 0.4846, 0.6812], ["O", 0.3335, 0.6468, 0.7967], ["O", 0.1283, 0.4732, 0.8968], ["O", 0.5887, 0.6625, 0.9141], ["B", 0.5255, 0.5427, 0.654], ["O", 0.5596, 0.4964, 0.631], ["O", 0.6774, 0.688, 0.8536], ["Ta", 0.1169, 0.4535, 0.7938], ["O", 0.0563, 0.2467, 0.7348], ["B", 0.0714, 0.5253, 0.8769], ["O", 0.4142, 0.5635, 0.6538], ["O", 0.4826, 0.8103, 0.9136], ["O", 0.9502, 0.9469, 0.7579], ["Ta", 0.1594, 0.187, 0.6604], ["Ta", 0.7628, 0.8803, 0.7768], ["O", 0.9726, 0.4838, 0.6321], ["O", 0.3326, 0.8577, 0.6832], ["Ta", 0.8599, 0.7341, 0.8395], ["O", 0.9395, 0.3248, 0.7808], ["O", 0.0592, 0.3533, 0.827], ["B", 0.3639, 0.8686, 0.7131], ["O", 0.5848, 0.7486, 0.7935], ["O", 0.4678, 0.0138, 0.6319], ["O", 0.3284, 0.7037, 0.9627], ["O", 0.8007, 0.0184, 0.7061], ["O", 0.1684, 0.7199, 0.9167], ["O", 0.0477, 0.7652, 0.8466], ["O", 0.1407, 0.9965, 0.6709], ["B", 0.5225, 0.7267, 0.9], ["O", 0.2748, 0.8284, 0.8314], ["O", 0.154, 0.8345, 0.9636], ["O", 0.5368, 0.7865, 0.6873], ["O", 0.9244, 0.7628, 0.9157], ["Ta", 0.5942, 0.0844, 0.7556], ["O", 0.3109, 0.1496, 0.6324], ["B", 0.8161, 0.2171, 0.9358], ["O", 0.3018, 0.2757, 0.6857], ["Ta", 0.3661, 0.6955, 0.666], ["Ta", 0.8428, 0.2087, 0.814], ["O", 0.022, 0.6797, 0.6774], ["O", 0.0011, 0.7159, 0.7327], ["O", 0.8289, 0.2692, 0.6774], ["Ta", 0.3353, 0.0159, 0.6552], ["O", 0.9206, 0.2211, 0.9184], ["O", 0.797, 0.163, 0.9617], ["O", 0.7162, 0.8706, 0.631], ["Ta", 0.0799, 0.8944, 0.7487], ["O", 0.6835, 0.8159, 0.9628], ["O", 0.7061, 0.7601, 0.7376], ["O", 0.0948, 0.1786, 0.8919], ["O", 0.6731, 0.307, 0.6303], ["O", 0.8026, 0.3339, 0.8349], ["O", 0.8461, 0.1225, 0.6294], ["O", 0.4539, 0.9913, 0.9635], ["O", 0.1617, 0.8576, 0.6324], ["O", 0.7575, 0.2005, 0.7335], ["O", 0.1833, 0.3117, 0.6314], ["O", 0.4852, 0.9646, 0.7231], ["Ta", 0.9898, 0.8105, 0.6573], ["O", 0.5996, 0.5758, 0.6797], ["B", 0.1555, 0.7416, 0.8474], ["O", 0.9687, 0.9938, 0.6326], ["O", 0.8407, 0.7676, 0.8029], ["B", 0.1843, 0.3055, 0.7475], ["B", 0.4608, 0.6618, 0.8055], ["O", 0.9312, 0.4664, 0.8747], ["Ta", 0.8157, 0.3974, 0.6552], ["O", 0.6774, 0.1513, 0.7931], ["B", 0.8442, 0.447, 0.8515], ["Ta", 0.0156, 0.6968, 0.941], ["Ta", 0.9097, 0.2259, 0.7103], ["B", 0.6737, 0.3324, 0.936], ["O", 0.0991, 0.6146, 0.7877], ["O", 0.8032, 0.9371, 0.9079], ["O", 0.1675, 0.8858, 0.7815], ["Ta", 0.1223, 0.3266, 0.9175], ["O", 0.164, 0.6371, 0.8611], ["O", 0.4394, 0.9284, 0.7788], ["O", 0.9863, 0.4428, 0.7185], ["O", 0.4274, 0.1331, 0.6856], ["O", 0.5591, 0.3972, 0.7123], ["O", 0.2147, 0.4007, 0.7689], ["O", 0.6695, 0.3553, 0.9634], ["B", 0.8374, 0.9966, 0.6324], ["Ta", 0.0864, 0.6271, 0.7098], ["O", 0.2873, 0.2774, 0.7416], ["O", 0.2602, 0.7627, 0.7298], ["Ta", 0.832, 0.8444, 0.9399], ["O", 0.4861, 0.4868, 0.9638], ["O", 0.1477, 0.3416, 0.9567], ["Ta", 0.3454, 0.8254, 0.9341], ["O", 0.0222, 0.1973, 0.6805], ["O", 0.357, 0.0048, 0.9231], ["O", 0.2072, 0.5806, 0.6865], ["O", 0.9802, 0.5335, 0.96], ["O", 0.8362, 0.1227, 0.8539], ["B", 0.6371, 0.4836, 0.6915], ["O", 0.4554, 0.5889, 0.8295], ["Ta", 0.7139, 0.8282, 0.7023], ["O", 0.7368, 0.2675, 0.9235], ["O", 0.8408, 0.0346, 0.8023], ["O", 0.4846, 0.6949, 0.8729], ["B", 0.3923, 0.0637, 0.9493]]}, "structure_after_r2scan": {"lattice_angstrom": [[9.567, 5.524, 0.0], [-9.567, 5.524, 0.0], [0.0, 0.0, 47.31]], "sites_fractional": [["Ga", 0.0025, 0.5, 0.5922], ["Ga", 0.1691, 0.8319, 0.5932], ["Ga", 0.0034, 0.9993, 0.5912], ["Ga", 0.1695, 0.331, 0.594], ["Ga", 0.3361, 0.6707, 0.5923], ["Ga", 0.3336, 0.1638, 0.5933], ["Ga", 0.5056, 0.498, 0.5946], ["Ga", 0.6731, 0.8348, 0.5928], ["Ga", 0.5017, 0.0002, 0.5935], ["Ga", 0.6708, 0.3318, 0.593], ["Ga", 0.8356, 0.6661, 0.5923], ["Ga", 0.8372, 0.163, 0.5929], ["N", 0.1683, 0.6668, 0.579], ["N", 0.3347, 0.9983, 0.5793], ["N", 0.1696, 0.1655, 0.579], ["N", 0.3382, 0.5016, 0.5814], ["N", 0.5063, 0.8361, 0.5799], ["N", 0.5018, 0.33, 0.5804], ["N", 0.6687, 0.666, 0.5798], ["N", 0.8377, 0.9983, 0.5774], ["N", 0.67, 0.1645, 0.5799], ["N", 0.8346, 0.4995, 0.579], ["N", 0.0035, 0.833, 0.5792], ["N", 0.0037, 0.3325, 0.58], ["Ga", 0.1666, 0.667, 0.538], ["Ga", 0.3334, 0.9998, 0.5384], ["Ga", 0.1671, 0.1665, 0.5381], ["Ga", 0.3342, 0.5001, 0.5391], ["Ga", 0.5015, 0.8345, 0.5385], ["Ga", 0.5002, 0.3328, 0.5387], ["Ga", 0.6669, 0.6668, 0.5385], ["Ga", 0.8337, 0.9997, 0.5374], ["Ga", 0.6671, 0.1661, 0.5386], ["Ga", 0.8333, 0.4999, 0.5381], ["Ga", 0.0006, 0.8334, 0.5381], ["Ga", 0.0005, 0.3329, 0.5386], ["N", 0.0, 0.5, 0.5246], ["N", 0.1667, 0.8333, 0.5246], ["N", 0.0, 0.0, 0.5246], ["N", 0.1667, 0.3333, 0.5246], ["N", 0.3333, 0.6667, 0.5246], ["N", 0.3333, 0.1667, 0.5246], ["N", 0.5, 0.5, 0.5246], ["N", 0.6667, 0.8333, 0.5246], ["N", 0.5, 0.0, 0.5246], ["N", 0.6667, 0.3333, 0.5246], ["N", 0.8333, 0.6667, 0.5246], ["N", 0.8333, 0.1667, 0.5246], ["Ga", 0.0, 0.5, 0.4833], ["Ga", 0.1667, 0.8333, 0.4833], ["Ga", 0.0, 0.0, 0.4833], ["Ga", 0.1667, 0.3333, 0.4833], ["Ga", 0.3333, 0.6667, 0.4833], ["Ga", 0.3333, 0.1667, 0.4833], ["Ga", 0.5, 0.5, 0.4833], ["Ga", 0.6667, 0.8333, 0.4833], ["Ga", 0.5, 0.0, 0.4833], ["Ga", 0.6667, 0.3333, 0.4833], ["Ga", 0.8333, 0.6667, 0.4833], ["Ga", 0.8333, 0.1667, 0.4833], ["N", 0.1667, 0.6667, 0.4697], ["N", 0.3333, 1.0, 0.4697], ["N", 0.1667, 0.1667, 0.4697], ["N", 0.3333, 0.5, 0.4697], ["N", 0.5, 0.8333, 0.4697], ["N", 0.5, 0.3333, 0.4697], ["N", 0.6667, 0.6667, 0.4697], ["N", 0.8333, 1.0, 0.4697], ["N", 0.6667, 0.1667, 0.4697], ["N", 0.8333, 0.5, 0.4697], ["N", 0.0, 0.8333, 0.4697], ["N", 1.0, 0.3333, 0.4697], ["Ga", 0.1667, 0.6667, 0.4284], ["Ga", 0.3333, 1.0, 0.4284], ["Ga", 0.1667, 0.1667, 0.4284], ["Ga", 0.3333, 0.5, 0.4284], ["Ga", 0.5, 0.8333, 0.4284], ["Ga", 0.5, 0.3333, 0.4284], ["Ga", 0.6667, 0.6667, 0.4284], ["Ga", 0.8333, 1.0, 0.4284], ["Ga", 0.6667, 0.1667, 0.4284], ["Ga", 0.8333, 0.5, 0.4284], ["Ga", 0.0, 0.8333, 0.4284], ["Ga", 1.0, 0.3333, 0.4284], ["N", 0.0, 0.5, 0.4148], ["N", 0.1667, 0.8333, 0.4148], ["N", 0.0, 0.0, 0.4148], ["N", 0.1667, 0.3333, 0.4148], ["N", 0.3333, 0.6667, 0.4148], ["N", 0.3333, 0.1667, 0.4148], ["N", 0.5, 0.5, 0.4148], ["N", 0.6667, 0.8333, 0.4148], ["N", 0.5, 0.0, 0.4148], ["N", 0.6667, 0.3333, 0.4148], ["N", 0.8333, 0.6667, 0.4148], ["N", 0.8333, 0.1667, 0.4148], ["Ga", 0.0, 0.5, 0.3735], ["Ga", 0.1667, 0.8333, 0.3735], ["Ga", 0.0, 0.0, 0.3735], ["Ga", 0.1667, 0.3333, 0.3735], ["Ga", 0.3333, 0.6667, 0.3735], ["Ga", 0.3333, 0.1667, 0.3735], ["Ga", 0.5, 0.5, 0.3735], ["Ga", 0.6667, 0.8333, 0.3735], ["Ga", 0.5, 0.0, 0.3735], ["Ga", 0.6667, 0.3333, 0.3735], ["Ga", 0.8333, 0.6667, 0.3735], ["Ga", 0.8333, 0.1667, 0.3735], ["N", 0.1667, 0.6667, 0.3599], ["N", 0.3333, 1.0, 0.3599], ["N", 0.1667, 0.1667, 0.3599], ["N", 0.3333, 0.5, 0.3599], ["N", 0.5, 0.8333, 0.3599], ["N", 0.5, 0.3333, 0.3599], ["N", 0.6667, 0.6667, 0.3599], ["N", 0.8333, 1.0, 0.3599], ["N", 0.6667, 0.1667, 0.3599], ["N", 0.8333, 0.5, 0.3599], ["N", 0.0, 0.8333, 0.3599], ["N", 1.0, 0.3333, 0.3599], ["H", 0.3333, 1.0, 0.3384], ["H", 0.1667, 0.1667, 0.3384], ["H", 0.3333, 0.5, 0.3384], ["H", 0.5, 0.8333, 0.3384], ["H", 0.6667, 0.6667, 0.3384], ["H", 0.6667, 0.1667, 0.3384], ["H", 0.8333, 0.5, 0.3384], ["H", 0.0, 0.8333, 0.3384], ["H", 1.0, 0.3333, 0.3384], ["Ga", 0.9947, 0.5026, 0.9988], ["Ga", 0.1632, 0.8344, 0.0028], ["Ga", 0.9976, 0.0015, 0.9995], ["Ga", 0.163, 0.3355, 0.9966], ["Ga", 0.3306, 0.6701, 0.0], ["Ga", 0.3356, 0.1668, 0.9994], ["Ga", 0.4972, 0.4994, 0.0021], ["Ga", 0.6659, 0.8329, 0.0005], ["Ga", 0.4956, 0.0001, 0.0016], ["Ga", 0.6648, 0.3343, 0.001], ["Ga", 0.8296, 0.6668, 0.0019], ["Ga", 0.8277, 0.1673, 0.9991], ["N", 0.1624, 0.6657, 0.0139], ["N", 0.3294, 0.9999, 0.015], ["N", 0.1669, 0.17, 0.0111], ["N", 0.328, 0.5007, 0.0124], ["N", 0.5001, 0.8348, 0.0134], ["N", 0.4973, 0.3329, 0.0143], ["N", 0.6631, 0.6659, 0.0146], ["N", 0.8323, 0.0031, 0.0132], ["N", 0.6624, 0.1663, 0.014], ["N", 0.8311, 0.5011, 0.0143], ["N", 0.997, 0.8366, 0.0145], ["N", 0.9973, 0.3355, 0.0116], ["Ga", 0.1657, 0.6658, 0.0549], ["Ga", 0.333, 0.0005, 0.0556], ["Ga", 0.167, 0.1676, 0.0537], ["Ga", 0.3316, 0.4996, 0.0543], ["Ga", 0.5003, 0.8335, 0.0548], ["Ga", 0.4997, 0.3328, 0.0551], ["Ga", 0.6664, 0.6666, 0.0554], ["Ga", 0.8334, 0.0007, 0.0545], ["Ga", 0.6665, 0.1667, 0.055], ["Ga", 0.8335, 0.5001, 0.0551], ["Ga", 0.9996, 0.8342, 0.0553], ["Ga", 0.9999, 0.3339, 0.0537], ["N", 0.0, 0.5, 0.0684], ["N", 0.1667, 0.8333, 0.0684], ["N", 0.0, 0.0, 0.0684], ["N", 0.1667, 0.3333, 0.0684], ["N", 0.3333, 0.6667, 0.0684], ["N", 0.3333, 0.1667, 0.0684], ["N", 0.5, 0.5, 0.0684], ["N", 0.6667, 0.8333, 0.0684], ["N", 0.5, 0.0, 0.0684], ["N", 0.6667, 0.3333, 0.0684], ["N", 0.8333, 0.6667, 0.0684], ["N", 0.8333, 0.1667, 0.0684], ["Ga", 0.0, 0.5, 0.1098], ["Ga", 0.1667, 0.8333, 0.1098], ["Ga", 0.0, 0.0, 0.1098], ["Ga", 0.1667, 0.3333, 0.1098], ["Ga", 0.3333, 0.6667, 0.1098], ["Ga", 0.3333, 0.1667, 0.1098], ["Ga", 0.5, 0.5, 0.1098], ["Ga", 0.6667, 0.8333, 0.1098], ["Ga", 0.5, 0.0, 0.1098], ["Ga", 0.6667, 0.3333, 0.1098], ["Ga", 0.8333, 0.6667, 0.1098], ["Ga", 0.8333, 0.1667, 0.1098], ["N", 0.1667, 0.6667, 0.1233], ["N", 0.3333, 1.0, 0.1233], ["N", 0.1667, 0.1667, 0.1233], ["N", 0.3333, 0.5, 0.1233], ["N", 0.5, 0.8333, 0.1233], ["N", 0.5, 0.3333, 0.1233], ["N", 0.6667, 0.6667, 0.1233], ["N", 0.8333, 1.0, 0.1233], ["N", 0.6667, 0.1667, 0.1233], ["N", 0.8333, 0.5, 0.1233], ["N", 0.0, 0.8333, 0.1233], ["N", 1.0, 0.3333, 0.1233], ["Ga", 0.1667, 0.6667, 0.1647], ["Ga", 0.3333, 1.0, 0.1647], ["Ga", 0.1667, 0.1667, 0.1647], ["Ga", 0.3333, 0.5, 0.1647], ["Ga", 0.5, 0.8333, 0.1647], ["Ga", 0.5, 0.3333, 0.1647], ["Ga", 0.6667, 0.6667, 0.1647], ["Ga", 0.8333, 1.0, 0.1647], ["Ga", 0.6667, 0.1667, 0.1647], ["Ga", 0.8333, 0.5, 0.1647], ["Ga", 0.0, 0.8333, 0.1647], ["Ga", 1.0, 0.3333, 0.1647], ["N", 0.0, 0.5, 0.1782], ["N", 0.1667, 0.8333, 0.1782], ["N", 0.0, 0.0, 0.1782], ["N", 0.1667, 0.3333, 0.1782], ["N", 0.3333, 0.6667, 0.1782], ["N", 0.3333, 0.1667, 0.1782], ["N", 0.5, 0.5, 0.1782], ["N", 0.6667, 0.8333, 0.1782], ["N", 0.5, 0.0, 0.1782], ["N", 0.6667, 0.3333, 0.1782], ["N", 0.8333, 0.6667, 0.1782], ["N", 0.8333, 0.1667, 0.1782], ["Ga", 0.0, 0.5, 0.2196], ["Ga", 0.1667, 0.8333, 0.2196], ["Ga", 0.0, 0.0, 0.2196], ["Ga", 0.1667, 0.3333, 0.2196], ["Ga", 0.3333, 0.6667, 0.2196], ["Ga", 0.3333, 0.1667, 0.2196], ["Ga", 0.5, 0.5, 0.2196], ["Ga", 0.6667, 0.8333, 0.2196], ["Ga", 0.5, 0.0, 0.2196], ["Ga", 0.6667, 0.3333, 0.2196], ["Ga", 0.8333, 0.6667, 0.2196], ["Ga", 0.8333, 0.1667, 0.2196], ["N", 0.1667, 0.6667, 0.2331], ["N", 0.3333, 1.0, 0.2331], ["N", 0.1667, 0.1667, 0.2331], ["N", 0.3333, 0.5, 0.2331], ["N", 0.5, 0.8333, 0.2331], ["N", 0.5, 0.3333, 0.2331], ["N", 0.6667, 0.6667, 0.2331], ["N", 0.8333, 1.0, 0.2331], ["N", 0.6667, 0.1667, 0.2331], ["N", 0.8333, 0.5, 0.2331], ["N", 0.0, 0.8333, 0.2331], ["N", 1.0, 0.3333, 0.2331], ["H", 0.3333, 1.0, 0.2547], ["H", 0.1667, 0.1667, 0.2547], ["H", 0.3333, 0.5, 0.2547], ["H", 0.5, 0.8333, 0.2547], ["H", 0.6667, 0.6667, 0.2547], ["H", 0.6667, 0.1667, 0.2547], ["H", 0.8333, 0.5, 0.2547], ["H", 0.0, 0.8333, 0.2547], ["H", 1.0, 0.3333, 0.2547], ["B", 0.5692, 0.6687, 0.8508], ["Ta", 0.4, 0.2175, 0.7186], ["O", 0.2336, 0.016, 0.7259], ["O", 0.9472, 0.9252, 0.8567], ["O", 0.338, 0.7226, 0.6294], ["O", 0.8485, 0.6914, 0.9632], ["O", 0.9774, 0.9857, 0.9598], ["O", 0.5023, 0.1809, 0.7469], ["O", 0.3312, 0.383, 0.9123], ["O", 0.8232, 0.544, 0.8441], ["O", 0.6149, 0.3903, 0.9176], ["Ta", 0.508, 0.4754, 0.926], ["O", 0.6974, 0.9687, 0.757], ["Ta", 0.287, 0.7919, 0.7927], ["O", 0.868, 0.8162, 0.6822], ["O", 0.3619, 0.1542, 0.9612], ["Ta", 0.9198, 0.0488, 0.8774], ["O", 0.8733, 0.6794, 0.6307], ["O", 0.7515, 0.4822, 0.6828], ["O", 0.3481, 0.6411, 0.7962], ["O", 0.1422, 0.4769, 0.8975], ["O", 0.5841, 0.6622, 0.9126], ["B", 0.5275, 0.5415, 0.6547], ["O", 0.5637, 0.4997, 0.6313], ["O", 0.6976, 0.6871, 0.8541], ["Ta", 0.1299, 0.4492, 0.7945], ["O", 0.0603, 0.2387, 0.7345], ["B", 0.0864, 0.5282, 0.8773], ["O", 0.4094, 0.5511, 0.6551], ["O", 0.4782, 0.8089, 0.912], ["O", 0.9625, 0.9455, 0.7572], ["Ta", 0.1625, 0.1774, 0.6597], ["Ta", 0.7766, 0.882, 0.7759], ["O", 0.9999, 0.5016, 0.6306], ["O", 0.3297, 0.8502, 0.684], ["Ta", 0.8801, 0.7381, 0.8392], ["O", 0.9505, 0.3227, 0.7812], ["O", 0.0717, 0.349, 0.8274], ["B", 0.3692, 0.8623, 0.7135], ["O", 0.5992, 0.7479, 0.7923], ["O", 0.4744, 0.0141, 0.6319], ["O", 0.3282, 0.703, 0.9621], ["O", 0.8023, 0.0167, 0.7039], ["O", 0.1658, 0.7177, 0.9163], ["O", 0.0689, 0.7716, 0.8471], ["O", 0.1461, 0.9854, 0.6714], ["B", 0.5315, 0.7371, 0.898], ["O", 0.2931, 0.8281, 0.8311], ["O", 0.1516, 0.8323, 0.9632], ["O", 0.5387, 0.7845, 0.6862], ["O", 0.9229, 0.7613, 0.9156], ["Ta", 0.6031, 0.0822, 0.7547], ["O", 0.3115, 0.1412, 0.6325], ["B", 0.819, 0.2184, 0.9358], ["O", 0.3039, 0.2649, 0.6853], ["Ta", 0.3671, 0.6883, 0.6659], ["Ta", 0.8507, 0.2067, 0.8134], ["O", 0.0127, 0.6538, 0.6768], ["O", 0.0122, 0.7185, 0.7311], ["O", 0.8723, 0.3072, 0.6775], ["Ta", 0.3414, 0.0108, 0.6558], ["O", 0.9254, 0.2264, 0.9187], ["O", 0.7974, 0.1601, 0.9614], ["O", 0.7245, 0.867, 0.631], ["Ta", 0.0929, 0.8926, 0.7488], ["O", 0.6832, 0.8154, 0.9624], ["O", 0.715, 0.7636, 0.7359], ["O", 0.098, 0.1777, 0.8921], ["O", 0.7068, 0.3302, 0.6312], ["O", 0.8149, 0.3324, 0.8352], ["O", 0.8519, 0.1188, 0.6297], ["O", 0.453, 0.9901, 0.963], ["O", 0.166, 0.8496, 0.6326], ["O", 0.7635, 0.1984, 0.7316], ["O", 0.1863, 0.3045, 0.6313], ["O", 0.4915, 0.9608, 0.7227], ["Ta", 0.9959, 0.8, 0.6579], ["O", 0.6058, 0.5812, 0.6799], ["B", 0.1743, 0.7446, 0.8474], ["O", 0.977, 0.9916, 0.6325], ["O", 0.8593, 0.772, 0.8029], ["B", 0.1873, 0.2954, 0.7476], ["B", 0.477, 0.6611, 0.8051], ["O", 0.9464, 0.468, 0.8745], ["Ta", 0.8493, 0.4326, 0.6557], ["O", 0.687, 0.1508, 0.7922], ["B", 0.8603, 0.4482, 0.8511], ["Ta", 0.0144, 0.694, 0.9406], ["Ta", 0.9186, 0.2252, 0.7094], ["B", 0.6753, 0.3331, 0.9358], ["O", 0.1128, 0.6111, 0.7888], ["O", 0.8064, 0.9361, 0.9075], ["O", 0.1802, 0.8794, 0.7812], ["Ta", 0.1268, 0.3248, 0.9178], ["O", 0.1803, 0.6385, 0.8614], ["O", 0.4529, 0.9248, 0.7783], ["O", 0.0055, 0.4445, 0.7236], ["O", 0.4377, 0.1314, 0.6853], ["O", 0.5561, 0.4007, 0.7129], ["O", 0.2196, 0.3894, 0.7691], ["O", 0.6677, 0.3515, 0.9634], ["B", 0.845, 0.9939, 0.6326], ["Ta", 0.0955, 0.6204, 0.7109], ["O", 0.2886, 0.2649, 0.7415], ["O", 0.2705, 0.7539, 0.7305], ["Ta", 0.8338, 0.8451, 0.9399], ["O", 0.491, 0.49, 0.9633], ["O", 0.151, 0.3405, 0.9572], ["Ta", 0.3445, 0.8245, 0.9333], ["O", 0.0251, 0.1855, 0.6801], ["O", 0.355, 0.0033, 0.9228], ["O", 0.2045, 0.5713, 0.6856], ["O", 0.9794, 0.532, 0.9601], ["O", 0.8405, 0.1165, 0.8533], ["B", 0.6394, 0.4859, 0.6924], ["O", 0.4774, 0.5944, 0.8296], ["Ta", 0.7183, 0.8261, 0.7005], ["O", 0.7391, 0.2683, 0.9234], ["O", 0.8515, 0.0339, 0.8017], ["O", 0.5214, 0.7309, 0.8698], ["B", 0.3899, 0.0614, 0.9491]]}, "definitions": "The barrier for holes is the channel's valence edge less the insulator's, and that for electrons is the insulator's conduction edge less the channel's. By our own rule, the glass's valence edge passes over one filled level for every 20 anions, which in oxides usually puts it 0.2 to 0.7 eV under the highest, and with nitrogen can put it further. Its conduction edge passes over up to as many empty levels that are spread over fewer than ten atoms.", "run_times": ["r²SCAN and HSE06 on the channel's crystal (4 atoms): 11 s on 16 vCPUs (Intel Xeon).", "melt, quench and vibrations of the glass with PET-MAD, 6 runs (105 atoms): 1,685 to 2,879 s each on 4 vCPUs (AMD EPYC).", "r²SCAN relaxation of the glass in the DFT code, 6 runs (105 atoms): 260 to 585 s each on 16 vCPUs (AMD EPYC, Intel Xeon).", "levels of the glass in the DFT code, once with HSE06 and twice with dielectric-dependent PBE0, 6 runs (105 atoms): 234 to 442 s each on 16 vCPUs (AMD EPYC).", "melt and quench of the insulator on the channel with PET-MAD, 10 runs (289 atoms): 1,073 to 2,829 s each on 16 vCPUs (AMD EPYC).", "r²SCAN relaxation of the stack in the DFT code, 10 runs (379 atoms): 399 to 1,806 s each on 16 vCPUs (AMD EPYC, Intel Xeon)."]}